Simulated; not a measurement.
{"formula": "Rb4Mg3H10", "space_group": "Cmce", "property": "infrared spectrum", "method": {"name": "r²SCAN, from the harmonic vibrations at Γ and the Born charges", "program": "dft", "known_error": "In our tests of r²SCAN on 200 measured infrared and Raman lines of 41 crystals, half of the frequencies were within 1.6% and nine in ten within 7%, soft ones worst, but no intensity was compared with a measurement."}, "notes": ["By symmetry, the optical modes are 14Ag + 10B1g + 9B2g + 15B3g, seen in Raman spectra alone; 16B1u + 15B2u + 10B3u, seen in infrared spectra alone; and 10Au, seen in neither.", "Only a few kinds of bond are examined in naming a mode's motion, so it may also stretch others.", "The lines are at their harmonic, transverse frequencies. Stability away from Γ wasn't calculated. Intensities are areas, averaged over directions and for a mole of the formula as it's written. A relative one has the largest as 100, and is null where symmetry forbids the line. Brackets give the direction of the field that is absorbed. Only the main shares of the kinetic energy are given.", "The remaining notes are on the crystal's structure and ground state.", "The gap in r²SCAN is typically 20 to 30% too narrow, by our tests."], "caution": "Some of these results are doubtful; see the notes after them.", "values": {"infrared_active_lines": 41, "strongest_line_cm-1": 723, "its_intensity_km_per_mol": 4020, "total_intensity_km_per_mol": 25816, "highest_polar_longitudinal_frequency_cm-1": 1392, "lines": [{"frequency_cm-1": 45, "symmetry": "B1u (∥ c)", "relative_intensity": 0, "raman_active": false, "kinetic_energy": "Rb 93%"}, {"frequency_cm-1": 50, "symmetry": "Au", "relative_intensity": null, "raman_active": false, "kinetic_energy": "Rb 91%"}, {"frequency_cm-1": 52, "symmetry": "B2u (∥ b)", "relative_intensity": 0, "raman_active": false, "kinetic_energy": "Rb 98%"}, {"frequency_cm-1": 52, "symmetry": "Ag", "relative_intensity": null, "raman_active": true, "kinetic_energy": "Rb 99%"}, {"frequency_cm-1": 57, "symmetry": "B3g", "relative_intensity": null, "raman_active": true, "kinetic_energy": "Rb 99%"}, {"frequency_cm-1": 59, "symmetry": "B1g", "relative_intensity": null, "raman_active": true, "kinetic_energy": "Rb 87%"}, {"frequency_cm-1": 59, "symmetry": "B1u (∥ c)", "relative_intensity": 0, "raman_active": false, "kinetic_energy": "Rb 93%"}, {"frequency_cm-1": 60, "symmetry": "Ag", "relative_intensity": null, "raman_active": true, "kinetic_energy": "Rb 95%"}, {"frequency_cm-1": 69, "symmetry": "B3g", "relative_intensity": null, "raman_active": true, "kinetic_energy": "Rb 100%"}, {"frequency_cm-1": 73, "symmetry": "B3u (∥ a)", "relative_intensity": 0, "raman_active": false, "kinetic_energy": "Rb 97%"}, {"frequency_cm-1": 73, "symmetry": "B2g", "relative_intensity": null, "raman_active": true, "kinetic_energy": "Rb 97%"}, {"frequency_cm-1": 77, "symmetry": "B2u (∥ b)", "relative_intensity": 0, "raman_active": false, "kinetic_energy": "Rb 99%"}, {"frequency_cm-1": 80, "symmetry": "Au", "relative_intensity": null, "raman_active": false, "kinetic_energy": "Rb 96%"}, {"frequency_cm-1": 80, "symmetry": "B3g", "relative_intensity": null, "raman_active": true, "kinetic_energy": "Rb 99%"}, {"frequency_cm-1": 81, "symmetry": "Ag", "relative_intensity": null, "raman_active": true, "kinetic_energy": "Rb 98%"}, {"frequency_cm-1": 82, "symmetry": "B3g", "relative_intensity": null, "raman_active": true, "kinetic_energy": "Rb 99%"}, {"frequency_cm-1": 82, "symmetry": "B1u (∥ c)", "relative_intensity": 0, "raman_active": false, "kinetic_energy": "Rb 95%"}, {"frequency_cm-1": 84, "symmetry": "B1g", "relative_intensity": null, "raman_active": true, "kinetic_energy": "Rb 100%"}, {"frequency_cm-1": 90, "symmetry": "B2u (∥ b)", "relative_intensity": 0, "raman_active": false, "kinetic_energy": "Rb 98%"}, {"frequency_cm-1": 90, "symmetry": "B2g", "relative_intensity": null, "raman_active": true, "kinetic_energy": "Rb 100%"}, {"frequency_cm-1": 91, "symmetry": "Ag", "relative_intensity": null, "raman_active": true, "kinetic_energy": "Rb 100%"}, {"frequency_cm-1": 117, "symmetry": "B1u (∥ c)", "relative_intensity": 3, "raman_active": false, "kinetic_energy": "Mg 65%, Rb 27%"}, {"frequency_cm-1": 144, "symmetry": "B2u (∥ b)", "relative_intensity": 3, "raman_active": false, "kinetic_energy": "Mg 76%, Rb 17%"}, {"frequency_cm-1": 155, "symmetry": "B1g", "relative_intensity": null, "raman_active": true, "kinetic_energy": "Mg 79%"}, {"frequency_cm-1": 155, "symmetry": "B3u (∥ a)", "relative_intensity": 3, "raman_active": false, "kinetic_energy": "Mg 78%"}, {"frequency_cm-1": 177, "symmetry": "B1u (∥ c)", "relative_intensity": 0, "raman_active": false, "kinetic_energy": "Mg 83%"}, {"frequency_cm-1": 181, "symmetry": "B2u (∥ b)", "relative_intensity": 1, "raman_active": false, "kinetic_energy": "Mg 90%"}, {"frequency_cm-1": 182, "symmetry": "Ag", "relative_intensity": null, "raman_active": true, "kinetic_energy": "Mg 83%"}, {"frequency_cm-1": 189, "symmetry": "B3g", "relative_intensity": null, "raman_active": true, "kinetic_energy": "Mg 93%"}, {"frequency_cm-1": 193, "symmetry": "Au", "relative_intensity": null, "raman_active": false, "kinetic_energy": "Mg 83%"}, {"frequency_cm-1": 196, "symmetry": "B3u (∥ a)", "relative_intensity": 2, "raman_active": false, "kinetic_energy": "Mg 87%"}, {"frequency_cm-1": 197, "symmetry": "B2u (∥ b)", "relative_intensity": 0, "raman_active": false, "kinetic_energy": "Mg 88%"}, {"frequency_cm-1": 203, "symmetry": "B1u (∥ c)", "relative_intensity": 0, "raman_active": false, "kinetic_energy": "Mg 96%"}, {"frequency_cm-1": 233, "symmetry": "B2g", "relative_intensity": null, "raman_active": true, "kinetic_energy": "Mg 90%"}, {"frequency_cm-1": 235, "symmetry": "Au", "relative_intensity": null, "raman_active": false, "kinetic_energy": "Mg 93%"}, {"frequency_cm-1": 250, "symmetry": "B3g", "relative_intensity": null, "raman_active": true, "kinetic_energy": "Mg 94%"}, {"frequency_cm-1": 270, "symmetry": "Ag", "relative_intensity": null, "raman_active": true, "kinetic_energy": "Mg 91%"}, {"frequency_cm-1": 384, "symmetry": "B1u (∥ c)", "relative_intensity": 0, "raman_active": false, "kinetic_energy": "Mg 96%"}, {"frequency_cm-1": 393, "symmetry": "B2u (∥ b)", "relative_intensity": 0, "raman_active": false, "kinetic_energy": "Mg 94%"}, {"frequency_cm-1": 412, "symmetry": "B1g", "relative_intensity": null, "raman_active": true, "kinetic_energy": "H 98%"}, {"frequency_cm-1": 427, "symmetry": "Ag", "relative_intensity": null, "raman_active": true, "kinetic_energy": "H 87%"}, {"frequency_cm-1": 433, "symmetry": "B2g", "relative_intensity": null, "raman_active": true, "kinetic_energy": "H 96%"}, {"frequency_cm-1": 442, "symmetry": "B2u (∥ b)", "relative_intensity": 0, "raman_active": false, "kinetic_energy": "H 88%"}, {"frequency_cm-1": 443, "symmetry": "B1u (∥ c)", "relative_intensity": 53, "raman_active": false, "kinetic_energy": "H 93%"}, {"frequency_cm-1": 448, "symmetry": "B3u (∥ a)", "relative_intensity": 3, "raman_active": false, "kinetic_energy": "H 97%"}, {"frequency_cm-1": 470, "symmetry": "Au", "relative_intensity": null, "raman_active": false, "kinetic_energy": "H 97%"}, {"frequency_cm-1": 489, "symmetry": "B3g", "relative_intensity": null, "raman_active": true, "kinetic_energy": "H 98%"}, {"frequency_cm-1": 511, "symmetry": "B1g", "relative_intensity": null, "raman_active": true, "kinetic_energy": "H 95%"}, {"frequency_cm-1": 540, "symmetry": "B3u (∥ a)", "relative_intensity": 53, "raman_active": false, "kinetic_energy": "H 97%"}, {"frequency_cm-1": 553, "symmetry": "B2g", "relative_intensity": null, "raman_active": true, "kinetic_energy": "H 99%"}, {"frequency_cm-1": 566, "symmetry": "B1g", "relative_intensity": null, "raman_active": true, "kinetic_energy": "H 99%"}, {"frequency_cm-1": 584, "symmetry": "Ag", "relative_intensity": null, "raman_active": true, "kinetic_energy": "H 98%", "motion": "stretches Mg–H"}, {"frequency_cm-1": 596, "symmetry": "B3g", "relative_intensity": null, "raman_active": true, "kinetic_energy": "H 98%", "motion": "stretches Mg–H"}, {"frequency_cm-1": 603, "symmetry": "Au", "relative_intensity": null, "raman_active": false, "kinetic_energy": "H 100%"}, {"frequency_cm-1": 608, "symmetry": "B3u (∥ a)", "relative_intensity": 2, "raman_active": false, "kinetic_energy": "H 100%"}, {"frequency_cm-1": 608, "symmetry": "B2g", "relative_intensity": null, "raman_active": true, "kinetic_energy": "H 98%"}, {"frequency_cm-1": 638, "symmetry": "B1g", "relative_intensity": null, "raman_active": true, "kinetic_energy": "H 100%"}, {"frequency_cm-1": 650, "symmetry": "B1u (∥ c)", "relative_intensity": 82, "raman_active": false, "kinetic_energy": "H 95%"}, {"frequency_cm-1": 692, "symmetry": "B2u (∥ b)", "relative_intensity": 88, "raman_active": false, "kinetic_energy": "H 94%"}, {"frequency_cm-1": 698, "symmetry": "Au", "relative_intensity": null, "raman_active": false, "kinetic_energy": "H 96%"}, {"frequency_cm-1": 723, "symmetry": "B3u (∥ a)", "relative_intensity": 100, "raman_active": false, "kinetic_energy": "H 93%"}, {"frequency_cm-1": 726, "symmetry": "Ag", "relative_intensity": null, "raman_active": true, "kinetic_energy": "H 98%"}, {"frequency_cm-1": 728, "symmetry": "B3g", "relative_intensity": null, "raman_active": true, "kinetic_energy": "H 98%"}, {"frequency_cm-1": 736, "symmetry": "B2g", "relative_intensity": null, "raman_active": true, "kinetic_energy": "H 100%"}, {"frequency_cm-1": 755, "symmetry": "B1u (∥ c)", "relative_intensity": 13, "raman_active": false, "kinetic_energy": "H 93%"}, {"frequency_cm-1": 762, "symmetry": "Au", "relative_intensity": null, "raman_active": false, "kinetic_energy": "H 96%"}, {"frequency_cm-1": 787, "symmetry": "B1u (∥ c)", "relative_intensity": 15, "raman_active": false, "kinetic_energy": "H 98%", "motion": "stretches Mg–H"}, {"frequency_cm-1": 791, "symmetry": "B2u (∥ b)", "relative_intensity": 58, "raman_active": false, "kinetic_energy": "H 95%"}, {"frequency_cm-1": 821, "symmetry": "B1g", "relative_intensity": null, "raman_active": true, "kinetic_energy": "H 100%", "motion": "stretches Mg–H"}, {"frequency_cm-1": 833, "symmetry": "B3u (∥ a)", "relative_intensity": 5, "raman_active": false, "kinetic_energy": "H 100%", "motion": "stretches Mg–H"}, {"frequency_cm-1": 848, "symmetry": "B2u (∥ b)", "relative_intensity": 0, "raman_active": false, "kinetic_energy": "H 99%", "motion": "stretches Mg–H"}, {"frequency_cm-1": 850, "symmetry": "Au", "relative_intensity": null, "raman_active": false, "kinetic_energy": "H 100%", "motion": "stretches Mg–H"}, {"frequency_cm-1": 858, "symmetry": "B2g", "relative_intensity": null, "raman_active": true, "kinetic_energy": "H 100%"}, {"frequency_cm-1": 876, "symmetry": "B3g", "relative_intensity": null, "raman_active": true, "kinetic_energy": "H 99%"}, {"frequency_cm-1": 895, "symmetry": "B1u (∥ c)", "relative_intensity": 40, "raman_active": false, "kinetic_energy": "H 97%", "motion": "stretches Mg–H"}, {"frequency_cm-1": 898, "symmetry": "Ag", "relative_intensity": null, "raman_active": true, "kinetic_energy": "H 99%"}, {"frequency_cm-1": 968, "symmetry": "B3g", "relative_intensity": null, "raman_active": true, "kinetic_energy": "H 99%", "motion": "stretches Mg–H"}, {"frequency_cm-1": 979, "symmetry": "Ag", "relative_intensity": null, "raman_active": true, "kinetic_energy": "H 99%", "motion": "stretches Mg–H"}, {"frequency_cm-1": 980, "symmetry": "B1g", "relative_intensity": null, "raman_active": true, "kinetic_energy": "H 100%", "motion": "stretches Mg–H"}, {"frequency_cm-1": 982, "symmetry": "B2g", "relative_intensity": null, "raman_active": true, "kinetic_energy": "H 100%", "motion": "stretches Mg–H"}, {"frequency_cm-1": 998, "symmetry": "B2u (∥ b)", "relative_intensity": 23, "raman_active": false, "kinetic_energy": "H 97%", "motion": "stretches Mg–H"}, {"frequency_cm-1": 1018, "symmetry": "Ag", "relative_intensity": null, "raman_active": true, "kinetic_energy": "H 100%", "motion": "stretches Mg–H"}, {"frequency_cm-1": 1026, "symmetry": "B3u (∥ a)", "relative_intensity": 22, "raman_active": false, "kinetic_energy": "H 99%", "motion": "stretches Mg–H"}, {"frequency_cm-1": 1029, "symmetry": "Au", "relative_intensity": null, "raman_active": false, "kinetic_energy": "H 99%", "motion": "stretches Mg–H"}, {"frequency_cm-1": 1038, "symmetry": "B3g", "relative_intensity": null, "raman_active": true, "kinetic_energy": "H 99%", "motion": "stretches Mg–H"}, {"frequency_cm-1": 1047, "symmetry": "B1u (∥ c)", "relative_intensity": 6, "raman_active": false, "kinetic_energy": "H 99%", "motion": "stretches Mg–H"}, {"frequency_cm-1": 1058, "symmetry": "B2u (∥ b)", "relative_intensity": 3, "raman_active": false, "kinetic_energy": "H 98%", "motion": "stretches Mg–H"}, {"frequency_cm-1": 1140, "symmetry": "B1u (∥ c)", "relative_intensity": 2, "raman_active": false, "kinetic_energy": "H 98%", "motion": "stretches Mg–H"}, {"frequency_cm-1": 1150, "symmetry": "B3g", "relative_intensity": null, "raman_active": true, "kinetic_energy": "H 98%", "motion": "stretches Mg–H"}, {"frequency_cm-1": 1159, "symmetry": "B2u (∥ b)", "relative_intensity": 4, "raman_active": false, "kinetic_energy": "H 99%", "motion": "stretches Mg–H"}, {"frequency_cm-1": 1160, "symmetry": "B1u (∥ c)", "relative_intensity": 4, "raman_active": false, "kinetic_energy": "H 99%", "motion": "stretches Mg–H"}, {"frequency_cm-1": 1202, "symmetry": "Ag", "relative_intensity": null, "raman_active": true, "kinetic_energy": "H 99%", "motion": "stretches Mg–H"}, {"frequency_cm-1": 1206, "symmetry": "B2u (∥ b)", "relative_intensity": 20, "raman_active": false, "kinetic_energy": "H 99%", "motion": "stretches Mg–H"}, {"frequency_cm-1": 1216, "symmetry": "B3u (∥ a)", "relative_intensity": 23, "raman_active": false, "kinetic_energy": "H 99%", "motion": "stretches Mg–H"}, {"frequency_cm-1": 1218, "symmetry": "B1g", "relative_intensity": null, "raman_active": true, "kinetic_energy": "H 99%", "motion": "stretches Mg–H"}, {"frequency_cm-1": 1232, "symmetry": "Ag", "relative_intensity": null, "raman_active": true, "kinetic_energy": "H 100%", "motion": "stretches Mg–H"}, {"frequency_cm-1": 1233, "symmetry": "B3g", "relative_intensity": null, "raman_active": true, "kinetic_energy": "H 100%", "motion": "stretches Mg–H"}, {"frequency_cm-1": 1382, "symmetry": "B1u (∥ c)", "relative_intensity": 7, "raman_active": false, "kinetic_energy": "H 100%", "motion": "stretches Mg–H"}, {"frequency_cm-1": 1391, "symmetry": "B3g", "relative_intensity": null, "raman_active": true, "kinetic_energy": "H 99%", "motion": "stretches Mg–H"}]}, "structure": {"cell": {"a": 6.004, "b": 14.091, "c": 13.393}, "sites": [["Rb", "8f", 0, 0.04, 0.3611], ["Rb", "8f", 0, 0.243, 0.1042], ["Mg", "4a", 0, 0, 0], ["Mg", "8f", 0, 0.1239, 0.844], ["H", "8e", 0.25, 0.3856, 0.25], ["H", "8f", 0, 0.0252, 0.1447], ["H", "8f", 0, 0.2426, 0.3554], ["H", "16g", 0.2135, 0.0988, 0.9616]], "relaxed_in": "r²SCAN", "starting_structure": "a calculated one from the Materials Project"}, "ground_state": {"method": "r²SCAN", "program": "dft", "energy_above_hull_meV_per_atom": 0, "magnetic_order": "none"}, "notes_on_the_results": {"notes": ["The second strongest line, at 692 cm⁻¹, is 88% as strong as the strongest, so a small error could make them change places.", "The Born charges, as means over directions and each element's atoms, are 1.08 for Rb, 1.60 for Mg and −0.91 for H. A line's dipole needn't follow from the mean Born charges, since their principal values run from 1.27 to 1.83 for Mg and from −1.29 to −0.71 for H."]}, "run_times": {"this_property": ["r²SCAN DFPT Γ-point phonons, permittivity and Born charges with their ground state (34 atoms, 16 k-points, further k-points of its own for the field's response): 1.7 min on 16 vCPUs (Intel Xeon)."]}}